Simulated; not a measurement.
{"formula": "Ba8Al10O5(BO3)12", "space_group": "P-1", "property": "large polarons", "method": {"name": "r²SCAN, by Fröhlich's model and Feynman's solution of it, from the band masses, the Born charges and the vibrations at Γ", "program": "dft", "known_error": "In our tests on six simple semiconductors and halides, the electrons' coupling lay within 20% of the value that follows from measurements in five (listed by Devreese, arXiv:cond-mat/0004497) and was half of it in CuCl (whose measured phonon we took from memory), and holes, edges of d or f bands and compounds of Pb, Bi or Po weren't tested."}, "notes": ["Masses are in electron masses, at the polar phonons' energy from each band edge, and α is the Fröhlich coupling. The model leaves out short-range forces, which can trap a carrier whatever its α.", "Here k is in the reciprocal vectors of the cell that is given.", "The remaining notes are on the crystal's structure and ground state.", "The gap in r²SCAN is typically 20 to 30% too narrow, by our tests."], "structure": {"cell": {"a": 9.255, "b": 9.823, "c": 11.109, "alpha": 76.17, "beta": 73.37, "gamma": 78.04}, "sites": [["Ba", "2i", 0.2764, 0.448, 0.8558], ["Ba", "2i", 0.2891, 0.5565, 0.443], ["Ba", "2i", 0.2897, 0.072, 0.4465], ["Ba", "2i", 0.3041, 0.9251, 0.8476], ["Al", "2i", 0.0481, 0.1605, 0.0073], ["Al", "2i", 0.0797, 0.292, 0.7068], ["Al", "2i", 0.0839, 0.7888, 0.7035], ["Al", "2i", 0.3696, 0.863, 0.2045], ["Al", "2i", 0.3973, 0.3659, 0.1866], ["B", "2i", 0.0605, 0.9243, 0.3369], ["B", "2i", 0.0685, 0.426, 0.3344], ["B", "2i", 0.3195, 0.151, 0.0915], ["B", "2i", 0.3823, 0.6585, 0.0601], ["B", "2i", 0.401, 0.2154, 0.6562], ["B", "2i", 0.4035, 0.7153, 0.645], ["O", "1a", 0, 0, 0], ["O", "2i", 0.0344, 0.562, 0.3595], ["O", "2i", 0.0372, 0.0622, 0.3529], ["O", "2i", 0.053, 0.6355, 0.6663], ["O", "2i", 0.0594, 0.1353, 0.6659], ["O", "2i", 0.0593, 0.2857, 0.8665], ["O", "2i", 0.0746, 0.7686, 0.8643], ["O", "2i", 0.2041, 0.8472, 0.3304], ["O", "2i", 0.214, 0.3568, 0.3209], ["O", "2i", 0.2408, 0.1173, 0.0185], ["O", "2i", 0.2741, 0.3138, 0.6346], ["O", "2i", 0.2756, 0.8153, 0.6274], ["O", "2i", 0.3243, 0.2898, 0.0887], ["O", "2i", 0.3624, 0.7981, 0.0747], ["O", "2i", 0.3814, 0.554, 0.1672], ["O", "2i", 0.3953, 0.0429, 0.1674], ["O", "2i", 0.4039, 0.6351, 0.939], ["O", "2i", 0.4217, 0.5838, 0.6215], ["O", "2i", 0.4371, 0.0916, 0.6162], ["O", "2i", 0.4831, 0.2482, 0.7308], ["O", "2i", 0.4957, 0.2475, 0.3013]], "relaxed_in": "r²SCAN", "starting_structure": "a calculated one from the Materials Project"}, "values": {"electron_frohlich_coupling": 3.21, "electron_polaron_binding_meV": 166, "electron_polaron_mass_m_e": 1.1, "hole_frohlich_coupling": null, "hole_polaron_binding_meV": null, "hole_polaron_mass_m_e": null, "mean_longitudinal_polar_phonon_meV": 50}, "ground_state": {"method": "r²SCAN", "program": "dft", "energy_above_hull_meV_per_atom": 0, "magnetic_order": "none"}, "notes_on_the_results": {"notes": ["ε∞ is 2.77 and ε₀ is 8.09, and 1/ε∞ − 1/ε₀, as a mean over directions, is 0.238. The longitudinal polar modes that screen most lie between 18 and 171 meV. One mean stands for them only roughly.", "Electrons, at Γ: the conductivity mass is 0.55, and α uses ⟨√m⟩² = 0.55. Summed over the polar modes, α is 3.21, and with a mean phonon of 50 meV the length √(ħ/2mω) is 11.9 Å. The polaron is bound by 166 meV, and its mass is 1.1.", "Holes, at the zone-boundary point k = (0.5, 0.5, 0): the conductivity mass is 5.9, and α uses ⟨√m⟩² = 18. Summed over the polar modes, α is 18.72, and with a mean phonon of 49 meV the length √(ħ/2mω) is 2.0 Å. The polaron is bound by 1980 meV, and its mass is 17000. By direction and band, the masses run from about 6.3 to 120 or more, so one mass stands for them only roughly. The polaron's binding and mass are unsure, since so strongly coupled a carrier may well trap itself and hop, which a large polaron's model doesn't describe. None of these numbers for the holes counts as a value, since in some directions their band turns back short of the energy at which its mass is fitted, which can make the conductivity mass several times too light, and since in r²SCAN another valley at a point near k = (0.01, 0.2, −0.07), or a flat stretch of the band, lies within 0.05 eV of their edge, and the model leaves that out."]}, "run_times": {"this_property": ["r²SCAN DFPT Γ-point phonons, permittivity and Born charges with their ground state (71 atoms, 12 k-points, further k-points of its own for the field's response): 5.9 min on 16 vCPUs (AMD EPYC).", "r²SCAN single point with band energies, 5 runs (71 atoms, 12 k-points): from 9 s (bands at 1 k-point) to 2.8 min (bands at 189 k-points) on 16 vCPUs (Intel Xeon), summing to 6.7 min.", "Together these used 3.4 vCPU-hours."]}}